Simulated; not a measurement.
{"formula": "Li3Sc3HfSe8", "space_group": "R-3m", "property": "orbital make-up of the electronic states", "method": {"name": "r²SCAN, with Löwdin's projections of the states", "program": "our DFT code", "known_error": "In our tests on 61 crystals, our DFT code and VASP agreed within 0.05 eV on a centre and 1 point on a share nine times in ten, but another choice of orbitals often changes a share by 10 to 60% of itself, and typically moves a centre by 0.1 eV, or by 0.3 for an early metal's d and 0.7 for a metal's p."}, "notes": ["Our DFT code projects the states on free atoms' orbitals, made orthogonal by Löwdin's method, and our own script averages over energy, so counts and shares are approximate.", "A shell's centre is the mean energy of the middle 80% of its filled states, over all its element's atoms, and its marks are the means around their 10% and 90% points. Its count includes its share of the bonds, so a formally empty shell has one too.", "Energies are from the valence-band top, and states are counted down to −17 eV. A shell may have gaps between its marks, so its centre is a mean and needn't be a level. Weight in a distant band can pull a mark far out, and the centre too.", "The shares of the highest filled and the lowest empty state are means over any states that are degenerate with them. Those within 0.3 eV can differ, since a flatter band nearby can outweigh that state.", "The rest of the states lies in shells that aren't named, such as most elements' outer s, or in no orbital, as between the atoms. Most metals' empty p shells aren't projected on, so their neighbours' counts and shares take in part of that weight.", "The d shell of Sc is wide enough to take in part of the neighbours' states, so its weight in the filled states can be too high.", "These states are calculated without spin–orbit coupling, which would split Hf 5d and Se 4p.", "The remaining notes are on the crystal's structure and ground state.", "The gap in r²SCAN is typically 20 to 30% too narrow, by our tests.", "With spin–orbit coupling a gap in r²SCAN is usually too narrow, so it needn't be nearer the real one than the gap without."], "structure": {"cell": {"a": 7.69, "c": 19.313}, "sites": [["Li", "9d", 0.5, 0, 0.5], ["Sc", "9e", 0.5, 0, 0], ["Hf", "3a", 0, 0, 0], ["Se", "6c", 0, 0, 0.2531], ["Se", "18h", 0.165, 0.835, 0.0795]], "relaxed_in": "r²SCAN", "starting_structure": "a calculated one from the Alexandria database"}, "values": {"filled_shells": {"Sc 3d": {"electrons_per_atom": 1.6, "centre_eV": null, "lower_mark_eV": null, "upper_mark_eV": -1.3}, "Hf 5d": {"electrons_per_atom": 2.6, "centre_eV": null, "lower_mark_eV": null, "upper_mark_eV": -1.7}, "Se 4p": {"electrons_per_atom": 4.8, "centre_eV": -2.31, "lower_mark_eV": -3.8, "upper_mark_eV": -0.9}}, "shares_within_0.3_eV_of_the_valence_band_top_percent": {"Se 4p": 95, "Sc 3d": 2, "Hf 5d": 1, "the rest": 2}, "shares_within_0.3_eV_of_the_conduction_band_bottom_percent": {"Sc 3d": 59, "Hf 5d": 24, "Se 4p": 9, "the rest": 7}, "shares_of_the_highest_filled_state_percent": {"Se 4p": 99, "the rest": 1}, "shares_of_the_lowest_empty_state_percent": {"Sc 3d": 59, "Hf 5d": 26, "Se 4p": 8, "the rest": 6}}, "ground_state": {"method": "r²SCAN", "program": "our DFT code", "energy_above_hull_meV_per_atom": 1, "magnetic_order": "none"}, "notes_on_the_results": {"notes": ["Part of Sc 3d lies far down, among the s bands, which pull its lower mark down to −8.3 eV, and can pull its centre too, which comes out at −2.51 eV, so neither is given as a value.", "Part of Hf 5d lies far down, among the s bands, which pull its lower mark down to −10.5 eV, and can pull its centre too, which comes out at −3.38 eV, so neither is given as a value."]}, "run_times": {"this_property": ["Our DFT code, r²SCAN single point with density of states (15 atoms, 4×4×4 k-mesh, 9×9×9 k-mesh for the density of states): 21 s on 16 vCPUs (Intel Xeon)."]}}